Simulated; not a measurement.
{"formula": "Ba2DyReO6", "space_group": "Fm-3m", "property": "orbital make-up of the electronic states", "method": {"name": "r²SCAN, with Löwdin's projections of the states", "program": "our DFT code", "known_error": "In our tests on 61 crystals, our DFT code and VASP agreed within 0.05 eV on a centre and 1 point on a share nine times in ten, but another choice of orbitals often changes a share by 10 to 60% of itself, and typically moves a centre by 0.1 eV, or by 0.3 for an early metal's d and 0.7 for a metal's p."}, "notes": ["Our DFT code projects the states on free atoms' orbitals, made orthogonal by Löwdin's method, and our own script averages over energy, so counts and shares are approximate.", "A shell's centre is the mean energy of the middle 80% of its filled states, over all its element's atoms, and its marks are the means around their 10% and 90% points. Its count includes its share of the bonds, so a formally empty shell has one too.", "What a shell has below the lowest energy that is counted, as in the 2s bands of N, O and F, is left out, so its count can be short.", "Energies are from the Fermi level, and states are counted down to −12 eV, or −17 for Ba 5p. A shell may have gaps between its marks, so its centre is a mean and needn't be a level. Weight in a distant band can pull a mark far out, and the centre too.", "Densities of states are of both spins, and are converged to about 5%, except beside narrow peaks and in dips. Those at the Fermi level are averaged over about 0.1 eV, so beside a steep edge they take in its tail.", "The rest of the states lies in shells that aren't named, such as most elements' outer s, or in no orbital, as between the atoms. Most metals' empty p shells aren't projected on, so their neighbours' counts and shares take in part of that weight.", "The empty d shell of Ba is projected on for the shares, and not for the counts.", "The d shells of Ba and Dy are wide enough to take in part of the neighbours' states, so their weight in the filled states and at the Fermi level can be too high.", "These states are calculated without spin–orbit coupling, which would split Ba 5p and Re 5d.", "The remaining notes are on the crystal's structure and ground state.", "Dy is calculated as trivalent, with its 4f electrons held in the core, so their moment and levels are left out. Its PAW file is pslibrary's, regenerated with an added f projector that was set by agreement with VASP.", "Without a U, r²SCAN can turn an insulating oxide or halide with moments into a metal.", "The ground state's values with spin–orbit coupling are our DFT code's without it, plus the changes that VASP finds in r²SCAN, since our DFT code can't add it with our PAW files that hold 4f electrons in the core.", "The magnetic orders were compared without spin–orbit coupling, which is strong on Re, and can change which is lowest.", "r²SCAN can give a metal moments that are too large, or that the real one lacks, and can choose the wrong order."], "caution": "The crystal's structure or ground state is in some doubt; see the notes after the results.", "values": {"filled_shells": {"Ba 5p": {"electrons_per_atom": 5.9, "centre_eV": -13.22, "lower_mark_eV": -13.5, "upper_mark_eV": -12.4}, "Dy 5d": {"electrons_per_atom": 1.4, "centre_eV": -4.76, "lower_mark_eV": -7.0, "upper_mark_eV": -1.6}, "Re 5d": {"electrons_per_atom": 4.3, "centre_eV": -5.0, "lower_mark_eV": -7.0, "upper_mark_eV": -0.2}, "O 2p": {"electrons_per_atom": 5.0, "centre_eV": -4.43, "lower_mark_eV": -6.6, "upper_mark_eV": -3.0}}, "states_at_the_fermi_level_per_eV_per_atom": 0.41, "mean_states_per_eV_per_atom_in_ranges_from_the_fermi_level": {"−1.5 to 0 eV": 0.13, "−0.3 to 0 eV": 0.34, "0 to 0.3 eV": 0.33, "0 to 1.5 eV": 0.21}, "shares_at_the_fermi_level_percent": {"Re 5d": 57, "O 2p": 34, "Ba 5d": 4, "Dy 5d": 2, "the rest": 3}, "states_at_the_fermi_level_per_eV_per_atom_of_its_element": {"Ba 5d": 0.081, "Dy 5d": 0.094, "Re 5d": 2.35, "O 2p": 0.23}}, "structure": {"cell": {"a": 8.381}, "sites": [["Ba", "8c", 0.25, 0.25, 0.25], ["Dy", "4a", 0, 0, 0], ["Re", "4b", 0.5, 0.5, 0.5], ["O", "24e", 0.2657, 0, 0]], "relaxed_in": "r²SCAN", "starting_structure": "a calculated one from the Open Quantum Materials Database"}, "ground_state": {"method": "r²SCAN", "program": "our DFT code", "energy_above_hull_meV_per_atom": 0, "magnetic_order_without_4f_moments": "antiferromagnetic"}, "notes_on_the_results": {"notes": ["Within 1.5 eV of the Fermi level the density of states, per eV and atom and averaged over about 0.1 eV, is highest (0.48) at +0.10 eV. It stays above half of that from −0.53 to +0.23 eV. Unaveraged, it is under 0.002, as in a gap or a very light band, from about −2.62 to −0.62 eV.", "The remaining notes are on the crystal's structure and ground state.", "The Re ions lie on a symmetry axis and, by a rough count from the net moment, may have their d level partly filled. Uniform strains that split it led to no clearly lower state, but no run started from a Jahn–Teller distortion that alternates from ion to ion. So r²SCAN could have missed a gap that needs such a distortion, or an order of the orbitals or charges.", "Spin–orbit coupling takes the ground state's density of states at the Fermi level from 0.41 to 0.29 per eV per atom."]}, "run_times": {"this_property": ["Our DFT code, r²SCAN single point with density of states, 2 runs (20 atoms, 7×7×7 k-mesh, 13×13×13 k-mesh for the density of states, spin-polarised): 1.7 to 1.8 min each on 16 vCPUs (AMD EPYC).", "Of these, the runs added for the analysis of the shells (methods run: r²SCAN) used 29 vCPU-minutes.", "Of these, the runs added for the analysis of the Fermi level (methods run: r²SCAN) used 27 vCPU-minutes.", "A calculation may also rest on runs that weren't added for it."]}}